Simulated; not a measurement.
{"formula": "Y4ZnTe", "space_group": "Pnma", "property": "relaxed structure and formation energy", "method": {"name": "r²SCAN", "program": "dft", "known_error": "On alloys and other crystals with few anions or none in our tests, it missed measured formation enthalpies by 0.05 eV per atom and volumes by 1.5% on average. Its competing phases and elements may have used any of our builds. Put on one zero, their energies agreed within 0.13 meV per atom in nine of ten, but about one magnetic run in fifty ended in another state."}, "notes": ["The values with spin–orbit coupling rest on a further run, with no atom moved and the spins started along c. All the others leave it out.", "The hull is built from a list of measured and predicted phases of these elements, in the same method. Most of those were relaxed by a learned potential and then loosely by DFT, which in a few left the potential's cell as it was.", "In our tests the cohesive energies of 22 transition metals missed by 0.4 eV per atom on average, and a compound carries its elements' errors in proportion.", "The states at the Fermi level are averaged over about 0.1 eV.", "A label such as Y1 counts that element's sites, in the structure's order.", "The formation energy is relative to hcp Y (ferromagnetic in r²SCAN, unlike the real metal; the moments lower that metal by about 40 meV per Y atom), hcp Zn and trigonal Te.", "Our list of phases has no other structure of this formula, so none was compared."], "caution": "Some of these results are doubtful; see the notes after them.", "values": {"formation_energy_eV_per_atom": -0.627, "energy_above_hull_meV_per_atom": 44, "cohesive_energy_eV_per_atom": 4.0, "band_gap_eV": 0.0, "states_at_fermi_level_per_eV_per_atom": 0.78, "unenhanced_sommerfeld_coefficient_mJ_per_K2_per_mol_of_atoms": 1.84, "density_g_per_cm3": 5.54, "volume_Å3_per_atom": 27.42, "magnetic_order": "ferrimagnetic", "kind_of_order_is_decided_in_this_method": false, "net_moment_μB_per_formula_unit": 0.19, "formation_energy_with_spin_orbit_eV_per_atom": -0.624, "band_gap_with_spin_orbit_eV": 0.0, "dimensions_of_bonding": 3, "is_polar": false, "nearest_neighbours_Å": {"Y–Zn": 2.96, "Y–Te": 3.2}, "neighbours": {"Y1": "4 Te (2 at 3.21 and 2 at 3.28 Å), 6 Y (2 at 3.53, 2 at 3.59 and 2 at 3.60 Å) and 1 Zn at 3.83 Å", "Y2": "3 Zn (2 at 3.03 and 1 at 3.12 Å), 1 Te at 3.20 Å and 7 Y (3 at 3.38, 2 at 3.53 and 2 at 3.64 Å)", "Y3": "3 Zn (2 at 3.02 and 1 at 3.14 Å), 2 Te at 3.32 Å and 6 Y (2 at 3.60, 2 at 3.64 and 2 at 3.78 Å)", "Y4": "2 Zn at 2.96 Å, 2 Te at 3.25 and 3.30 Å and 7 Y (1 at 3.38, 2 at 3.59 and 4 at 3.60 Å)", "Zn": "9 Y (8 at 2.96 to 3.14 and 1 at 3.83 Å)", "Te": "9 Y at 3.20 to 3.32 Å"}, "lowest_mixture_of_other_formulas": [{"formula": "Y7Zn2Te2", "space_group": "Imm2", "share_of_atoms": 0.917, "formation_energy_eV_per_atom": -0.731, "structure_is_from": "Alexandria"}, {"formula": "Y", "share_of_atoms": 0.083}], "energy_above_that_mixture_meV_per_atom": 44}, "structure": {"cell": {"a": 8.378, "b": 4.03, "c": 19.49}, "sites": [["Y", "4c", 0.0293, 0.25, 0.2172], ["Y", "4c", 0.0055, 0.25, 0.9305], ["Y", "4c", 0.1336, 0.25, 0.4413], ["Y", "4c", 0.1499, 0.25, 0.6513], ["Zn", "4c", 0.2598, 0.25, 0.0472], ["Te", "4c", 0.2712, 0.25, 0.8125]], "relaxed_in": "r²SCAN", "before_relaxation": {"source": "a calculated one from the Alexandria database", "space_group": "Pnma", "cell": {"a": 8.429, "b": 3.958, "c": 19.75}, "sites": [["Y", "4c", 0.0162, 0.25, 0.2178], ["Y", "4c", 0.0197, 0.25, 0.9289], ["Y", "4c", 0.1246, 0.25, 0.4399], ["Y", "4c", 0.1615, 0.25, 0.6534], ["Zn", "4c", 0.256, 0.25, 0.0457], ["Te", "4c", 0.2821, 0.25, 0.8126]]}}, "notes_on_the_results": {"notes": ["DFT reaches this structure both by itself and after a learned potential has taken the relaxation's first steps. No distortion of lower symmetry was looked for, except any that an order of spins or orbitals brings, so the crystal may be unstable against one.", "Through its 4 Te, Y1 shares edges with 8 Y, and corners with 16 Y (Y–Te–Y 66 to 142°). Through its 1 Te, Y2 shares corners with 8 Y (Y–Te–Y 66 to 141°). Through their 2 Te, Y3 and Y4 each share edges with 2 Y, and corners with 12 Y (Y–Te–Y 66 to 143°). That count leaves out Zn.", "The magnetic order is undecided, since a rougher run with opposed spins, which are slight within the atomic spheres, ended near or below parallel spins and wasn't followed up. DFT often gives a metal weak moments that the real one lacks, so this one's may not be real.", "Its states at the Fermi level have no value with spin–orbit coupling, since the ground state and the further runs with it and without it don't all have the same net moment, which may or may not be the coupling's doing."]}, "run_times": {"relaxation_and_ground_state": ["The learned potential PET-MAD, first guess at the structure, which DFT may not use (24 atoms): 13 s on 4 vCPUs (AMD EPYC).", "r²SCAN single point, 2 runs (24 atoms, 16 k-points, spin-polarised): 2.2 min each on 4 vCPUs (Intel Xeon).", "r²SCAN single point, 12 runs: from 12 s (24 atoms, 56 k-points, light settings) to 5.9 min (48 atoms, 28 k-points, spin-polarised, light settings) on 16 vCPUs (Intel Xeon), summing to 25 min.", "r²SCAN relaxation, 3 runs (24 atoms): from 48 s (64 k-points, 7 steps) to 2.7 min (64 k-points, spin-polarised, 6 steps) on 16 vCPUs (Intel Xeon), summing to 5.2 min.", "r²SCAN single point with band energies (24 atoms, 140 k-points, bands at 102 k-points, spin-polarised): 3.2 min on 16 vCPUs (Intel Xeon).", "r²SCAN single point with density of states (24 atoms, 30 k-points, 240-point k-mesh for the density of states, spin-polarised): 93 s on 16 vCPUs (Intel Xeon).", "r²SCAN+SOC single point with density of states (24 atoms, 30 k-points, 240-point k-mesh for the density of states): 5.4 min on 16 vCPUs (Intel Xeon).", "Together these used 11 vCPU-hours."]}}